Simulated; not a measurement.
{"layers_of": "Cp", "formula": "C5H5", "series": "Only the coverage changes.", "abbreviations": {"Cp": "cyclopentadienyl, C5H5"}, "face": "TaSi₂(10-12)", "about": "Part of a network of reactions for the thermal atomic layer deposition of TaSi2 on itself. The slab was cut from the crystal at rev-vdW-DF2's lattice (a = 4.800, c = 6.586 Å), and is 7.6 Å thick, with its lowest 52% of atoms held and Si outermost. In rev-vdW-DF2 it had the lowest surface energy of 24 endings of 6 low-index faces that aren't polar, each in its smallest cell, at chemical potentials midway between those of the film's equilibria with its two neighbouring solids. In rev-vdW-DF2's tests of this slab with Cl, CO and an adatom, a finer k-mesh than the energies' moved an energy of adsorption by up to 0.009 eV (0.6%), a wider cell (where the site was the same) by 0.01 eV (0.7%), and more held layers by 0.06 eV (3.8%), where the percentages are of those energies' mean size.", "method": "Plane-wave PAW DFT in our DFT code. rev-vdW-DF2 made the structures and vibrations, from starts that learned potentials proposed, and r²SCAN+rVV10, optB88-vdW and RPBE are single points on those structures. optB88-vdW is close kin to rev-vdW-DF2, so their agreement shows little. RPBE has no dispersion, so it binds large fragments too weakly, to the slab and to each other. A star marks what is adsorbed. Energies are electronic, with no zero-point energy unless they say so. PET-MAD ran with D3 dispersion. The slab is Ta36Si80, with its lowest 60 atoms held, in a cell of 2.04 nm² by 25 Å, with a dipole correction. Its k-mesh is 2×2 shifted for structures and 2×2 shifted for energies, which are extrapolated from a Gaussian smearing of 0.2 eV. Each energy had a search for lower electronic states. rev-vdW-DF2's also tested for a magnet, and the other methods have spin only where it found one. Each layer is the lowest that was found with every copy whole and touching the slab, and with no atom of the slab over about 1.8 Å from its site. It has to repeat with the cell, so an order that doesn't fit is missed. Copies may not come within bonding distance, of about 1.25 single bonds, except by metal, Si or B atoms, or as bare P. Nothing here tests a layer against breaking up, or against a compound of the film. The cell holds only a few copies, and some counts can't pack evenly in it. So where the binding jumps, and by how much, depends on the cell as well as on the ligand. ", "known_errors": ["Against 9 binding energies of H, O and small molecules on Ru, Rh and Ir, derived from measurements, the mean absolute error was 0.33 eV (29% of the mean size) in rev-vdW-DF2, 0.49 (43%) in r²SCAN+rVV10, 0.33 (29%) in optB88-vdW and 0.29 (25%) in RPBE. In rev-vdW-DF2, all of them were too strong. RPBE's error is mostly that of NH₃ and two alkanes, which it binds too weakly or not at all. In rev-vdW-DF2, 7 differences between them of over 0.2 eV (0.61 on average) were 25% off, and 100% had the right sign. So rev-vdW-DF2 missed our pass mark (0.2 eV and 25%, with differences under 50% off and 85% right in sign). Trends between faces are barely tested. No measured case had a halogen, a precursor or a large ligand, or was on Mo or a compound.", "Against the 7 densest layers seen in vacuum on Ru and Rh, the mean absolute error was 0.10 of a layer (17% of the mean size) in rev-vdW-DF2, 0.14 (23%) in r²SCAN+rVV10, 0.10 (17%) in optB88-vdW and 0.08 (14%) in RPBE. Ours end where one more molecule binds by under 30 kT, partly at assumed temperatures, and Cl's and Br's were 56% and 31% too dense in rev-vdW-DF2, though slow sticking may limit the measured ones. Against 2 measured falls of binding with coverage on Ru, the mean absolute error was 0.18 eV (41% of the mean size) in rev-vdW-DF2, 0.15 (34%) in r²SCAN+rVV10, 0.18 (40%) in optB88-vdW and 0.07 (16%) in RPBE. So rev-vdW-DF2 met our pass mark (20% in the layers, and 0.2 eV and 50% in the falls). No measured case was of a large ligand, or on Mo or a compound.", "For 42 random fragments and faces, a search twice as long from another seed differed by 0.010 eV a copy on average over 216 counts (4% of their mean change with coverage), and 0.24 at worst, where no atom of the slab had moved by over 0.8 Å. Where one had, it was 0.037 eV a copy on average over 69 counts (11% of their mean change with coverage), and 0.23 at worst.", "In 54 random cases with no spin in the narrower cells, VASP's r²SCAN+rVV10 gave the changes in a copy's mean energy with coverage within 0.011 eV of this program's on average (2.4% of their mean size), and 0.05 eV at worst."], "search": "At each count the learned potential PET-MAD began 48 to 96 relaxations, of ordered and random arrangements and of changes to the lowest. Another learned potential also ranked the lowest, with short anneals. DFT relaxed up to 5 of each count, and a lower one may exist.", "reaction": "5 CH4(g) → (Cp)* + 7.5 H2(g)", "how_to_read": "A further copy's energy is the mean for those added since the row before. Structures have z from the clean slab's highest atom, and leave out H. Distances between copies leave out H.", "clean_face_in_rev-vdW-DF2": {"sides_Å": [[14.3, 0.0], [-1.42, 14.23]], "repeats_of_its_smallest_cell": 4, "work_function_eV": 4.95, "highest_atoms_Å": "Si 9.14 9.57 -2.36; Si 5.92 6.01 -2.36; Si 2.70 2.46 -2.36; Si 12.36 13.13 -2.36; Si 12.09 8.48 -1.91; Si 8.87 4.92 -1.91; Si 5.65 1.36 -1.91; Si 1.01 12.04 -1.91; Si 13.63 5.48 -1.41; Si 10.40 1.93 -1.41; Si 5.76 12.60 -1.41; Si 2.54 9.04 -1.41; Ta 0.28 1.41 -1.59; Ta 9.94 12.09 -1.59; Ta 6.72 8.53 -1.59; Ta 3.50 4.97 -1.59; Ta 9.76 7.35 -1.23; Ta 6.54 3.79 -1.23; Ta 3.32 0.23 -1.23; Ta 12.98 10.90 -1.23; Ta 11.13 4.47 -0.78; Ta 7.91 0.92 -0.78; Ta 3.27 11.59 -0.78; Ta 0.05 8.03 -0.78; Si 1.13 3.82 -0.67; Si 12.21 0.26 -0.67; Si 7.57 10.94 -0.67; Si 4.35 7.38 -0.67; Si 10.60 9.78 -0.38; Si 7.37 6.22 -0.38; Si 4.16 2.67 -0.38; Si -0.49 13.34 -0.38; Si 12.76 2.64 -0.04; Si 8.11 13.32 -0.04; Si 4.89 9.76 -0.04; Si 1.67 6.20 -0.04; Si 12.09 6.87 0.00; Si 8.87 3.32 0.00; Si 4.22 13.99 0.00; Si 1.00 10.43 0.00"}, "layers": [{"copies": 1, "per_nm²": 0.5, "each_further_copy_eV": {"rev-vdW-DF2": 5.18, "r²SCAN+rVV10": 5.8, "optB88-vdW": 5.19, "RPBE": 6.64, "range": "1.46 eV, 26% of their mean size (0.62 eV without RPBE)", "signs": "agree"}, "in_rev-vdW-DF2": {"copies_by_their_bonds": {"C to 1 Si; C to 1 Ta (×2)": 1}, "bonds_to_the_slab_Å": {"C–Si": "1.95", "C–Ta": "2.62 to 2.77"}, "mean_bader_charge_e": -0.65, "work_function_eV": 4.59, "largest_move_of_a_slab_atom_Å": 0.26, "structure_Å": "C 3.77 9.19 2.47; C 2.68 10.01 2.55; C 3.02 11.31 2.03; C 4.37 11.30 1.64; C 4.89 9.90 1.84"}}, {"copies": 2, "per_nm²": 1.0, "each_further_copy_eV": {"rev-vdW-DF2": 5.23, "r²SCAN+rVV10": 5.85, "optB88-vdW": 5.24, "RPBE": 6.69, "range": "1.46 eV, 25% of their mean size (0.62 eV without RPBE)", "signs": "agree"}, "mean_of_all_copies_eV": {"rev-vdW-DF2": 5.21, "r²SCAN+rVV10": 5.83, "optB88-vdW": 5.21, "RPBE": 6.66}, "in_rev-vdW-DF2": {"copies_by_their_bonds": {"C to 1 Si; C to 1 Ta (×2)": 2}, "bonds_to_the_slab_Å": {"C–Si": "1.95", "C–Ta": "2.62 to 2.76"}, "to_the_nearest_other_copy_Å": "7.56", "mean_bader_charge_e": -0.67, "work_function_eV": 4.29, "largest_move_of_a_slab_atom_Å": 0.26, "structure_Å": "C 11.64 2.06 2.47; C 10.55 2.88 2.55; C 10.89 4.19 2.03; C 12.24 4.18 1.64; C 12.76 2.78 1.84; C 4.89 9.89 1.84; C 4.39 11.29 1.64; C 3.03 11.31 2.02; C 2.69 10.01 2.55; C 3.77 9.18 2.47"}}, {"copies": 3, "per_nm²": 1.5, "each_further_copy_eV": {"rev-vdW-DF2": 5.53, "r²SCAN+rVV10": 6.24, "optB88-vdW": 5.5, "RPBE": 7.2, "range": "1.70 eV, 28% of their mean size (0.74 eV without RPBE)", "signs": "agree"}, "mean_of_all_copies_eV": {"rev-vdW-DF2": 5.32, "r²SCAN+rVV10": 5.96, "optB88-vdW": 5.31, "RPBE": 6.84}, "in_rev-vdW-DF2": {"copies_by_their_bonds": {"C to 1 Si; C to 1 Ta (×2)": 1, "C to 1 Si; C to 1 Si and 1 Ta; C to 1 Ta": 1, "C to 1 Si": 1}, "bonds_to_the_slab_Å": {"C–Si": "1.92 to 2.19", "C–Ta": "2.28 to 2.76"}, "to_the_nearest_other_copy_Å": "3.67 to 4.32", "mean_bader_charge_e": -0.82, "work_function_eV": 4.12, "largest_move_of_a_slab_atom_Å": 0.3, "structure_Å": "C 7.10 12.88 2.58; C 6.06 13.77 2.67; C 6.44 15.02 2.06; C 7.77 14.91 1.62; C 8.21 13.50 1.86; C 4.44 9.87 1.82; C 3.74 11.19 1.45; C 2.26 10.95 1.57; C 2.15 9.60 2.22; C 3.36 9.01 2.34; C 10.09 9.62 1.54; C 9.20 8.44 1.40; C 9.82 7.35 2.00; C 11.07 7.80 2.57; C 11.22 9.14 2.33"}}, {"copies": 4, "per_nm²": 2.0, "each_further_copy_eV": {"rev-vdW-DF2": 5.62, "r²SCAN+rVV10": 6.37, "optB88-vdW": 5.5, "RPBE": 6.95, "range": "1.45 eV, 24% of their mean size (0.87 eV without RPBE)", "signs": "agree"}, "mean_of_all_copies_eV": {"rev-vdW-DF2": 5.39, "r²SCAN+rVV10": 6.07, "optB88-vdW": 5.36, "RPBE": 6.87}, "in_rev-vdW-DF2": {"copies_by_their_bonds": {"C to 1 Si; C to 1 Ta (×2)": 2, "C to 1 Si (×2); C to 1 Ta": 1, "C to 1 Si": 1}, "bonds_to_the_slab_Å": {"C–Si": "1.95 to 2.41", "C–Ta": "2.60 to 2.79"}, "to_the_nearest_other_copy_Å": "3.42 to 4.38", "mean_bader_charge_e": -0.64, "work_function_eV": 4.11, "largest_move_of_a_slab_atom_Å": 0.32, "structure_Å": "C 12.01 6.80 2.06; C 10.63 7.01 2.46; C 9.95 5.81 2.42; C 10.86 4.76 2.05; C 12.13 5.34 1.85; C 8.62 -1.27 2.65; C 7.61 -0.35 2.76; C 7.99 0.87 2.09; C 9.29 0.70 1.58; C 9.70 -0.72 1.84; C 3.72 9.14 2.48; C 2.64 9.98 2.57; C 3.00 11.27 2.04; C 4.34 11.23 1.63; C 4.84 9.83 1.83; C 0.74 -0.81 1.64; C 1.15 0.53 2.11; C 0.07 1.16 2.66; C -1.06 0.25 2.63; C -0.68 -0.93 2.05"}}, {"copies": 6, "per_nm²": 2.9, "each_further_copy_eV": {"rev-vdW-DF2": 5.67, "r²SCAN+rVV10": 6.35, "optB88-vdW": 5.57, "RPBE": 7.25, "range": "1.68 eV, 27% of their mean size (0.78 eV without RPBE)", "signs": "agree"}, "mean_of_all_copies_eV": {"rev-vdW-DF2": 5.49, "r²SCAN+rVV10": 6.16, "optB88-vdW": 5.43, "RPBE": 6.99}, "in_rev-vdW-DF2": {"copies_by_their_bonds": {"C to 1 Si": 3, "C to 1 Si; C to 1 Si and 1 Ta; C to 1 Ta": 1, "C to 1 Si; C to 1 Ta (×2)": 1, "C to 1 Si; C to 1 Ta": 1}, "bonds_to_the_slab_Å": {"C–Si": "1.92 to 2.16", "C–Ta": "2.27 to 2.77"}, "to_the_nearest_other_copy_Å": "3.39 to 3.64", "mean_bader_charge_e": -0.73, "work_function_eV": 4.04, "largest_move_of_a_slab_atom_Å": 0.36, "structure_Å": "C 6.54 12.57 2.33; C 7.62 13.44 1.81; C 6.92 14.76 1.44; C 5.43 14.51 1.55; C 5.33 13.17 2.21; C 10.39 10.99 2.31; C 9.41 10.81 3.24; C 8.98 9.42 3.22; C 9.70 8.75 2.27; C 10.64 9.70 1.62; C 11.67 2.14 2.58; C 10.64 3.04 2.69; C 11.02 4.28 2.06; C 12.34 4.15 1.57; C 12.77 2.74 1.82; C 0.76 5.86 2.66; C -0.24 6.80 2.80; C 0.16 8.00 2.12; C 1.44 7.82 1.58; C 1.83 6.40 1.83; C 6.46 7.09 2.20; C 5.32 6.63 2.80; C 5.24 5.20 2.65; C 6.33 4.77 1.95; C 7.16 5.95 1.58; C -0.47 12.15 2.35; C 0.72 12.21 3.02; C 1.28 13.54 2.87; C 0.42 14.29 2.11; C -0.71 13.44 1.68"}}, {"copies": 7, "per_nm²": 3.4, "each_further_copy_eV": {"rev-vdW-DF2": 5.85, "r²SCAN+rVV10": 6.73, "optB88-vdW": 5.64, "RPBE": 7.44, "range": "1.80 eV, 28% of their mean size (1.09 eV without RPBE)", "signs": "agree"}, "mean_of_all_copies_eV": {"rev-vdW-DF2": 5.54, "r²SCAN+rVV10": 6.24, "optB88-vdW": 5.46, "RPBE": 7.06}, "in_rev-vdW-DF2": {"copies_by_their_bonds": {"C to 1 Si": 5, "C to 1 Si; C to 1 Ta (×2)": 2}, "bonds_to_the_slab_Å": {"C–Si": "1.96 to 2.01", "C–Ta": "2.60 to 2.78"}, "to_the_nearest_other_copy_Å": "3.36 to 3.51", "mean_bader_charge_e": -0.63, "work_function_eV": 4.12, "largest_move_of_a_slab_atom_Å": 0.22, "structure_Å": "C 7.19 12.83 2.57; C 6.05 13.58 2.64; C 6.29 14.87 2.04; C 7.63 14.91 1.60; C 8.23 13.56 1.85; C 0.17 12.35 2.34; C -0.27 11.08 2.62; C -1.57 10.89 2.02; C -1.93 12.06 1.38; C -0.83 13.05 1.53; C 3.42 1.11 1.90; C 4.18 1.00 3.04; C 4.65 2.32 3.41; C 4.18 3.23 2.50; C 3.42 2.52 1.46; C 14.07 1.86 2.74; C 13.11 2.78 2.09; C 11.82 2.50 2.77; C 12.00 1.48 3.65; C 13.39 1.09 3.64; C 0.80 5.63 2.56; C -0.37 6.33 2.61; C -0.17 7.64 2.02; C 1.18 7.74 1.62; C 1.83 6.41 1.87; C 7.25 4.62 2.07; C 8.34 4.36 2.87; C 9.17 5.55 2.92; C 8.58 6.54 2.18; C 7.34 6.01 1.57; C 5.56 8.18 3.53; C 4.17 8.57 3.61; C 3.96 9.62 2.77; C 5.22 9.93 2.06; C 6.20 8.99 2.64"}}, {"copies": 8, "per_nm²": 3.9, "each_further_copy_eV": {"rev-vdW-DF2": 6.17, "r²SCAN+rVV10": 6.76, "optB88-vdW": 6.09, "RPBE": 8.23, "range": "2.14 eV, 31% of their mean size (0.67 eV without RPBE)", "signs": "agree"}, "mean_of_all_copies_eV": {"rev-vdW-DF2": 5.62, "r²SCAN+rVV10": 6.31, "optB88-vdW": 5.54, "RPBE": 7.2}, "in_rev-vdW-DF2": {"copies_by_their_bonds": {"C to 1 Si": 5, "C to 1 Si; C to 1 Ta (×2)": 1, "C to 1 Si; C to 1 Si and 1 Ta; C to 1 Ta": 1, "C to 1 Si (×2); C to 1 Si and 1 Ta": 1}, "bonds_to_the_slab_Å": {"C–Si": "1.94 to 2.41", "C–Ta": "2.38 to 2.76"}, "to_the_nearest_other_copy_Å": "3.24 to 3.40", "mean_bader_charge_e": -0.73, "work_function_eV": 4.14, "largest_move_of_a_slab_atom_Å": 0.26, "structure_Å": "C 13.98 1.85 2.68; C 13.05 2.81 2.08; C 11.74 2.49 2.69; C 11.89 1.40 3.50; C 13.28 1.00 3.49; C 10.32 10.86 2.41; C 9.34 10.58 3.32; C 8.94 9.20 3.18; C 9.68 8.62 2.19; C 10.60 9.64 1.62; C 4.04 8.24 3.68; C 3.53 9.60 3.74; C 4.21 10.36 2.84; C 5.18 9.51 2.11; C 5.01 8.18 2.72; C 0.70 5.80 2.57; C -0.45 6.54 2.63; C -0.22 7.83 2.01; C 1.13 7.89 1.59; C 1.73 6.55 1.84; C 4.36 1.59 2.44; C 4.87 2.22 3.53; C 4.51 3.63 3.48; C 3.77 3.85 2.36; C 3.63 2.58 1.60; C 6.91 12.73 2.49; C 5.83 13.57 2.48; C 6.20 14.84 1.89; C 7.58 14.78 1.57; C 8.06 13.39 1.87; C 7.01 3.89 1.16; C 8.39 3.75 1.81; C 8.69 5.05 2.40; C 7.73 5.96 2.09; C 6.72 5.37 1.18; C -0.75 11.59 1.89; C 0.29 11.30 2.74; C 1.03 12.51 2.98; C 0.44 13.54 2.30; C -0.71 13.03 1.54"}}, {"copies": 10, "per_nm²": 4.9, "each_further_copy_eV": {"rev-vdW-DF2": 6.51, "r²SCAN+rVV10": 7.22, "optB88-vdW": 6.36, "RPBE": 8.63, "range": "2.27 eV, 32% of their mean size (0.86 eV without RPBE)", "signs": "agree"}, "mean_of_all_copies_eV": {"rev-vdW-DF2": 5.8, "r²SCAN+rVV10": 6.49, "optB88-vdW": 5.7, "RPBE": 7.49}, "in_rev-vdW-DF2": {"copies_by_their_bonds": {"C to 1 Si": 6, "C to 1 Si and 1 Ta; H to 1 Ta": 2, "C to 1 Si (×3)": 2}, "bonds_to_the_slab_Å": {"C–Si": "1.93 to 2.03", "C–Ta": "2.60", "H–Ta": "2.03"}, "to_the_nearest_other_copy_Å": "2.84 to 3.25", "mean_bader_charge_e": -0.83, "work_function_eV": 4.0, "largest_move_of_a_slab_atom_Å": 0.44, "structure_Å": "C 2.37 6.63 3.23; C 1.48 6.29 4.21; C 0.71 5.14 3.79; C 1.14 4.77 2.55; C 2.21 5.68 2.08; C 11.34 11.01 3.31; C 10.07 10.34 3.53; C 9.84 9.49 2.49; C 10.97 9.56 1.54; C 11.89 10.55 2.15; C 9.88 4.01 1.37; C 9.17 5.10 2.07; C 8.84 4.68 3.33; C 9.33 3.33 3.52; C 9.94 2.91 2.36; C 2.02 11.13 1.37; C 1.31 12.22 2.07; C 0.98 11.79 3.33; C 1.47 10.45 3.52; C 2.08 10.03 2.36; C 12.84 0.30 1.23; C 14.17 -0.47 1.45; C 14.88 0.39 2.43; C 14.31 1.60 2.57; C 13.10 1.75 1.72; C 4.98 7.42 1.24; C 6.31 6.65 1.45; C 7.02 7.51 2.43; C 6.45 8.72 2.57; C 5.24 8.87 1.72; C 4.90 3.90 3.31; C 3.63 3.22 3.53; C 3.40 2.37 2.49; C 4.53 2.44 1.54; C 5.45 3.43 2.15; C 8.81 13.74 3.23; C 7.93 13.41 4.21; C 7.15 12.26 3.79; C 7.58 11.89 2.55; C 8.65 12.80 2.08; C 5.00 13.63 1.79; C 5.89 14.79 1.99; C 5.50 15.44 3.13; C 4.41 14.72 3.73; C 4.11 13.63 2.96; C 12.86 6.51 1.79; C 13.75 7.67 1.99; C 13.36 8.32 3.13; C 12.28 7.60 3.73; C 11.98 6.51 2.96"}}, {"copies": 11, "per_nm²": 5.4, "mean_of_all_copies_eV": {"rev-vdW-DF2": 5.99, "r²SCAN+rVV10": 6.66, "optB88-vdW": 5.89, "RPBE": 7.72}, "in_rev-vdW-DF2": {"copies_by_their_bonds": {"C to 1 Si": 7, "C to 1 Si and 1 Ta; C to 1 Ta; H to 1 Ta (×2)": 1, "C to 1 Si; C to 1 Ta; H to 1 Ta": 1, "C to 1 Si (×2); C to 1 Si and 1 Ta; H to 1 Ta": 1, "C to 1 Si and 1 Ta; H to 1 Ta": 1}, "bonds_to_the_slab_Å": {"C–Si": "1.92 to 2.02", "C–Ta": "2.45 to 2.76", "H–Ta": "2.03 to 2.26"}, "to_the_nearest_other_copy_Å": "2.97 to 3.17", "mean_bader_charge_e": -0.72, "work_function_eV": 3.89, "largest_move_of_a_slab_atom_Å": 1.07, "structure_Å": "C 9.73 9.01 2.32; C 10.88 9.58 1.58; C 11.31 10.72 2.42; C 10.52 10.78 3.53; C 9.52 9.73 3.46; C 5.17 13.75 1.77; C 6.01 14.95 1.96; C 5.57 15.61 3.09; C 4.51 14.86 3.69; C 4.27 13.75 2.92; C 5.78 10.28 3.45; C 5.70 9.34 4.44; C 6.22 8.08 3.94; C 6.60 8.24 2.65; C 6.38 9.66 2.23; C 13.80 4.17 4.07; C 15.10 3.66 3.69; C 14.96 2.90 2.57; C 13.53 2.87 2.16; C 12.87 3.73 3.19; C 0.83 0.33 0.84; C 0.03 -0.29 1.90; C 0.87 -0.68 2.91; C 2.22 -0.36 2.56; C 2.23 0.23 1.31; C 5.79 3.59 1.43; C 5.56 4.54 2.40; C 4.46 4.12 3.21; C 3.96 2.93 2.70; C 4.75 2.55 1.53; C 12.64 6.63 1.88; C 13.74 7.48 2.41; C 13.40 7.89 3.67; C 12.09 7.39 3.99; C 11.62 6.66 2.95; C 2.71 10.82 2.48; C 2.44 11.14 3.78; C 1.04 10.96 4.03; C 0.44 10.50 2.90; C 1.47 10.30 1.86; C 2.61 6.84 2.66; C 3.57 7.70 2.24; C 4.20 7.23 0.97; C 3.46 5.97 0.61; C 2.41 5.75 1.70; C 7.91 13.16 4.06; C 8.95 14.15 4.18; C 9.64 14.22 3.01; C 9.08 13.23 2.05; C 7.98 12.61 2.82; C 10.02 2.95 2.29; C 9.80 4.07 1.35; C 8.97 5.02 2.13; C 8.75 4.51 3.37; C 9.41 3.23 3.48"}}, {"copies": 12, "per_nm²": 5.9, "mean_of_all_copies_eV": {"rev-vdW-DF2": 6.33, "r²SCAN+rVV10": 7.04, "optB88-vdW": 6.26, "RPBE": 8.16}, "in_rev-vdW-DF2": {"copies_by_their_bonds": {"C to 1 Si": 8, "C to 1 Si and 1 Ta; H to 1 Ta": 1, "C to 1 Si; C to 1 Si and 1 Ta; C to 1 Ta (×3)": 1, "C to 1 Si; C to 1 Si and 1 Ta (×2)": 1, "C to 1 Si (×2); C to 1 Ta (×2)": 1}, "bonds_to_the_slab_Å": {"C–Si": "1.86 to 2.41", "C–Ta": "2.26 to 2.74", "H–Ta": "2.00"}, "to_the_nearest_other_copy_Å": "2.85 to 3.06", "mean_bader_charge_e": -0.69, "work_function_eV": 3.96, "largest_move_of_a_slab_atom_Å": 0.36, "structure_Å": "C 12.18 8.10 3.71; C 12.94 7.78 2.62; C 12.45 6.52 2.02; C 11.37 6.10 2.95; C 11.22 7.04 3.93; C 12.51 3.09 3.12; C 12.60 2.36 4.27; C 12.30 0.98 3.98; C 12.04 0.87 2.64; C 12.16 2.19 2.00; C 5.72 9.73 3.37; C 6.08 8.63 4.09; C 5.45 7.47 3.51; C 4.70 7.88 2.44; C 4.82 9.33 2.25; C 1.22 0.60 3.13; C 2.21 -0.42 3.33; C 2.80 -0.72 2.12; C 2.17 0.08 1.08; C 1.21 0.95 1.81; C 0.57 9.82 4.24; C 0.45 10.69 3.20; C 1.34 10.24 2.07; C 1.83 8.92 2.57; C 1.40 8.71 3.84; C 3.77 13.75 4.15; C 4.10 14.65 3.18; C 4.68 13.93 2.01; C 4.60 12.51 2.44; C 4.04 12.42 3.68; C 7.87 3.38 4.09; C 8.38 4.20 3.12; C 9.07 3.37 2.09; C 8.88 1.99 2.59; C 8.16 2.01 3.75; C 7.37 8.16 0.89; C 7.56 6.70 1.19; C 9.04 6.52 1.12; C 9.67 7.79 1.17; C 8.67 8.74 0.88; C 10.98 11.93 1.92; C 11.17 10.55 1.48; C 12.57 10.54 0.93; C 13.12 11.95 0.98; C 12.06 12.70 1.66; C 8.36 13.29 3.53; C 8.79 12.33 4.40; C 8.59 11.03 3.81; C 8.02 11.20 2.58; C 7.84 12.64 2.29; C 3.76 3.93 1.31; C 4.32 2.59 1.39; C 5.75 2.76 1.25; C 6.05 4.13 1.13; C 4.80 4.84 1.13; C 2.40 4.75 4.05; C 1.35 3.90 3.54; C 0.82 4.47 2.43; C 1.49 5.77 2.16; C 2.52 5.84 3.24"}}], "denser_layers": "The search stopped once further copies bound over 3.5 eV more weakly than a lone one on PET-MAD. Beyond 11 in the cell further copies bind over 3.5 eV more weakly than a lone one in rev-vdW-DF2, so those rows are forced packings. A real layer may saturate well before that, or take up more by rebuilding the face further.", "whether_the_methods_agree_on_further_copies": {"margin_eV": 0.05, "on_each_member's_sign": {"agree": 8, "disagree": 0}, "on_each_pair's_order": {"agree": 23, "disagree": 1, "too_close_to_tell": 4}}, "doubts": ["Some of these results are doubtful; see the notes after them."], "notes_on_the_results": {"doubts": ["With 11 in the cell, atoms of the slab move by up to 1.1 Å, which the listed structures don't show. So those energies include a lifting of atoms or a rebuilding of the face, which wasn't searched for itself. They can lie several eV a cell above the lowest, so no further copy's energy is listed between such a row and the next."]}, "run_times": ["a search for a fragment's layers with the learned potential PET-MAD (236 atoms): 11,220 s on 16 vCPUs (AMD EPYC).", "anneals by molecular dynamics, and relaxations with a learned potential, and not DFT, 10 runs (126 to 236 atoms): 119 to 282 s each on one shared H100.", "relaxations with a learned potential, and not DFT, 10 runs (126 to 236 atoms): 2 to 10 s each on one shared H100.", "rev-vdW-DF2 relaxation of a slab in our DFT code, 42 runs (116 to 236 atoms): 112 to 3,299 s each on 16 vCPUs (AMD EPYC).", "rev-vdW-DF2 single point on a slab in our DFT code, with a search for lower electronic states, 12 runs (116 to 236 atoms): 76 to 484 s each on 16 vCPUs (AMD EPYC).", "r²SCAN+rVV10 single point on a slab in our DFT code, with a search for lower electronic states, 11 runs (116 to 236 atoms): 154 to 307 s each on 16 vCPUs (AMD EPYC).", "optB88-vdW single point on a slab in our DFT code, with a search for lower electronic states, 11 runs (116 to 236 atoms): 67 to 145 s each on 16 vCPUs (AMD EPYC).", "RPBE single point on a slab in our DFT code, with a search for lower electronic states, 11 runs (116 to 236 atoms): 49 to 88 s each on 16 vCPUs (AMD EPYC)."]}